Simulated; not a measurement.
{"formula": "Li10N3I", "space_group": "P-6m2", "property": "effective masses", "method": {"name": "r²SCAN without spin–orbit coupling or phonons, as the bare bands' conductivity masses, averaged over each edge's carriers at 300 K", "program": "The DFT code and BoltzTraP2 26.3.1", "known_error": "In our tests against HSE06 with spin–orbit coupling, r²SCAN's mean masses were 8% off for the electrons of 12 semiconductors and 13% off for the holes of nine, which were mostly too light."}, "notes": ["A carrier's mass is the harmonic mean over directions.", "The distance to the next band is the least at one k-point, among the states within 0.1 eV of the edge.", "The remaining notes are on the crystal's structure and ground state.", "The gap in r²SCAN is typically 20 to 30% too narrow, by our tests."], "values": {"electron_mass_mₑ": 0.43, "electron_masses_by_direction_mₑ": {"in the ab plane": 0.46, "along c": 0.37}, "electron_density_of_states_mass_mₑ": 0.42, "effective_density_of_conduction_states_at_300_K_per_cm3": 6.8e+18, "conduction_bottom_at": "A", "distance_to_the_next_conduction_band_eV": 2.16, "hole_mass_mₑ": 1.9, "hole_masses_by_direction_mₑ": {"in the ab plane": 1.6, "along c": 3.0}, "hole_density_of_states_mass_mₑ": 2.8, "effective_density_of_valence_states_at_300_K_per_cm3": 1.2e+20, "valence_top_at": "H", "distance_to_the_next_valence_band_eV": 0.21}, "structure": {"cell": {"a": 7.428, "c": 3.911}, "sites": [["Li", "1a", 0, 0, 0], ["Li", "3j", 0.1614, 0.8386, 0], ["Li", "3j", 0.5542, 0.4458, 0], ["Li", "3k", 0.8411, 0.1589, 0.5], ["N", "3j", 0.8422, 0.1578, 0], ["I", "1d", "1/3", "2/3", 0.5]], "relaxed_in": "r²SCAN", "starting_structure": "a calculated one, made by putting other elements into a structure from the Materials Project or the Crystallography Open Database and relaxing it with the learned potential PET-OMat"}, "ground_state": {"method": "r²SCAN", "program": "dft", "energy_above_hull_meV_per_atom": 0, "magnetic_order": "none"}, "run_times": {"this_property": ["r²SCAN single point with band energies, 2 runs (14 atoms, 54 k-points): 6 s (bands at 42 k-points) and 12 s (bands at 48 k-points) on 4 vCPUs (AMD EPYC).", "r²SCAN single point with band energies, 3 runs (14 atoms, 54 k-points): from 5 s (bands at 122 k-points) to 9 s (bands at 320 k-points) on 16 vCPUs (AMD EPYC), summing to 21 s.", "BoltzTraP2, band interpolation and Boltzmann transport (14 atoms, 5 bands, 172 irreducible k-points): 5 s on 4 vCPUs (Intel Xeon).", "Together these used 7.1 vCPU-minutes."]}}